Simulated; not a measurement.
{"formula": "Ca2Pd5Bi", "space_group": "I4mm", "property": "relaxed structure and formation energy", "method": {"name": "r²SCAN", "program": "dft", "known_error": "On alloys and other crystals with few anions or none in our tests, it missed measured formation enthalpies by 0.05 eV per atom and volumes by 1.5% on average. Its competing phases and elements may have used any of our builds. Put on one zero, their energies agreed within 0.13 meV per atom in nine of ten, but about one magnetic run in fifty ended in another state."}, "notes": ["The values with spin–orbit coupling rest on a further run, with no atom moved. All the others leave it out. In our tests on four compounds of Pb, formation energies lay 0.12 eV per atom below measured enthalpies on average without the coupling, and 0.03 below with it.", "The hull is built from a list of measured and predicted phases of these elements, in the same method. Most of those were relaxed by a learned potential and then loosely by DFT, which in a few left the potential's cell as it was.", "In our tests the cohesive energies of 22 transition metals missed by 0.4 eV per atom on average, and a compound carries its elements' errors in proportion.", "Without spin–orbit coupling, which lowers free atoms of Tl, Pb, Bi and Po, the cohesive energy is too high.", "The states at the Fermi level are averaged over about 0.1 eV.", "A label such as Pd1 counts that element's sites, in the structure's order.", "The formation energy is relative to fcc Ca, fcc Pd (ferromagnetic in r²SCAN, unlike the real metal; the moments lower that metal by about 10 meV per Pd atom) and rhombohedral Bi.", "Our list of phases has no other structure of this formula, so none was compared."], "values": {"formation_energy_eV_per_atom": -0.556, "energy_above_hull_meV_per_atom": 64, "cohesive_energy_eV_per_atom": 3.92, "band_gap_eV": 0.0, "states_at_fermi_level_per_eV_per_atom": 0.54, "unenhanced_sommerfeld_coefficient_mJ_per_K2_per_mol_of_atoms": 1.27, "density_g_per_cm3": 9.0, "volume_Å3_per_atom": 18.93, "magnetic_order": "none", "formation_energy_with_spin_orbit_eV_per_atom": -0.531, "band_gap_with_spin_orbit_eV": 0.0, "states_at_fermi_level_with_spin_orbit_per_eV_per_atom": 0.53, "dimensions_of_bonding": 3, "is_polar": true, "nearest_neighbours_Å": {"Pd–Bi": 2.81, "Pd–Pd": 2.81, "Ca–Pd": 2.91}, "neighbours": {"Ca": "10 Pd (4 at 2.91, 4 at 2.97 and 2 at 3.19 Å) and 2 Bi at 3.25 Å", "Pd1": "8 Pd (4 at 2.86 and 4 at 3.02 Å), 1 Bi at 2.93 Å and 4 Ca at 3.19 Å", "Pd2": "2 Bi at 2.81 and 3.18 Å, 4 Pd (2 at 2.81, 1 at 2.86 and 1 at 3.02 Å) and 4 Ca (2 at 2.91 and 2 at 2.97 Å)", "Bi": "9 Pd (4 at 2.81, 1 at 2.93 and 4 at 3.18 Å) and 4 Ca at 3.25 Å"}, "shortest_distances_of_other_pairs_Å": {"Ca–Ca": 3.73}, "lowest_mixture_of_other_formulas": [{"formula": "CaPd2", "space_group": "Fd-3m", "share_of_atoms": 0.469, "formation_energy_eV_per_atom": -0.716, "structure_is_from": "the Materials Project"}, {"formula": "Ca2Pd9Bi3", "space_group": "Cmcm", "share_of_atoms": 0.438, "formation_energy_eV_per_atom": -0.474, "structure_is_by_analogy": true}, {"formula": "CaPdBi", "space_group": "Pnma", "share_of_atoms": 0.094, "formation_energy_eV_per_atom": -0.82, "structure_is_from": "the Materials Project"}], "energy_above_that_mixture_meV_per_atom": 64}, "structure": {"cell": {"a": 6.369, "c": 7.468}, "sites": [["Ca", "4b", 0, 0.5, 0], ["Pd", "2a", 0, 0, 0.0189], ["Pd", "8c", 0.2209, 0.2209, 0.7435], ["Bi", "2a", 0, 0, 0.4115]], "relaxed_in": "r²SCAN", "before_relaxation": {"source": "a calculated one from the Alexandria database", "space_group": "I4mm", "cell": {"a": 6.477, "c": 7.387}, "sites": [["Ca", "4b", 0, 0.5, 0], ["Pd", "2a", 0, 0, 0.0234], ["Pd", "8c", 0.2212, 0.2212, 0.7446], ["Bi", "2a", 0, 0, 0.421]]}}, "notes_on_the_results": {"notes": ["DFT reaches this structure both by itself and after a learned potential has taken the relaxation's first steps. No distortion of lower symmetry was looked for, except any that an order of spins or orbitals brings, so the crystal may be unstable against one.", "No lower state came from starting with parallel spins."]}, "run_times": {"relaxation_and_ground_state": ["The learned potential PET-MAD, first guess at the structure, which DFT may not use (8 atoms): 14 s on 4 vCPUs (AMD EPYC).", "r²SCAN single point, 6 runs (8 atoms): from 8 s (6×6×6 k-mesh, spin-polarised, light settings) to 17 s (576 k-points) on 4 vCPUs, summing to 75 s.", "r²SCAN relaxation (8 atoms, 7×7×7 k-mesh, 7 steps): 11 s on 16 vCPUs (AMD EPYC).", "r²SCAN relaxation (8 atoms, 5×5×5 k-mesh, 4 steps): 15 s on 4 vCPUs (AMD EPYC).", "r²SCAN single point with band energies (8 atoms, 7×7×7 k-mesh, bands at 145 k-points): 41 s on 4 vCPUs (Intel Xeon).", "r²SCAN single point with density of states (8 atoms, 5×5×5 k-mesh, 10×10×10 k-mesh for the density of states): 12 s on 4 vCPUs (AMD EPYC).", "r²SCAN+SOC single point with density of states (8 atoms, 5×5×5 k-mesh, 10×10×10 k-mesh for the density of states): 27 s on 16 vCPUs (AMD EPYC).", "Together these used 21 vCPU-minutes."]}}